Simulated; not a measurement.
{"formula": "LaTaO4", "space_group": "I4_1/a", "property": "lattice thermal conductivity", "of": {"temperature_K": 300}, "method": {"name": "the phonons' Boltzmann equation by relaxation times, with three-phonon and isotope scattering, and wave-like tunnelling between branches, on forces from r²SCAN", "program": "The DFT code and phono3py 4.13, with our own scripts for the force constants", "known_error": "In our tests near 300 K, some in PBEsol, crystals that were too anharmonic for this method or had imaginary modes came out at 0.3 to 4 times the measured value."}, "notes": ["The crystal is taken as perfectly ordered, and any mixing of its elements on one kind of site, as in a solid solution, would usually lower the conductivity, and greatly if their masses differ widely.", "Wavevectors q are in the reciprocal axes of the conventional cell.", "The values leave out spin–orbit coupling.", "The remaining notes are on the crystal's structure and ground state.", "In a wide-gap oxide of Ti, V, Nb, Ta, Mo or W, the gap in r²SCAN is typically 0 to 15% below the measured edge of absorption, by our tests."], "caution": "Some of these results are doubtful; see the notes after them.", "values": {"conductivity_W_per_m_K": null}, "structure": {"origin_choice": 2, "cell": {"a": 5.408, "c": 11.606}, "sites": [["La", "4a", 0, 0.25, 0.125], ["Ta", "4b", 0, 0.25, 0.625], ["O", "16f", 0.1621, 0.0079, 0.7116]], "relaxed_in": "r²SCAN", "starting_structure": "a calculated one from the Alexandria database"}, "ground_state": {"method": "r²SCAN", "program": "dft", "energy_above_hull_meV_per_atom": 13, "magnetic_order": "none"}, "notes_on_the_results": {"notes": ["The conductivity isn't settled, since the fitted force constants give imaginary phonons, among them one of 18i cm⁻¹ at q = (1/9, 1/3, 0) (in the Brillouin zone of I4_1/a), with 54% of its kinetic energy on Ta, 24% on La and 22% on O, so the crystal may be unstable at 0 K in this method, though the error from the fit or the k-points can be as large in a soft mode.", "With the imaginary modes simply left out, phono3py gives 2.5 W/(m K) at 300 K, as a mean over directions, with principal values from 2.1 to 2.7. That is by relaxation times and tunnelling, and without four-phonon scattering. It may be far off, and counts as no value. In our test in DFT, five real crystals with modes of up to 110i cm⁻¹ came out at 0.3 to 1.9 times their measured conductivities.", "Its harmonic spectrum, by frozen waves, leaves it unsettled whether any mode is imaginary. The lowest came out at 9i cm⁻¹ at q = (1/8, 1/4, 1/8).", "The remaining notes are on the crystal's structure and ground state.", "The crystal lies 13 meV per atom above another structure of this formula, a measured one (COD 1528966) in space group P2_1/c."]}, "run_times": {"this_property": ["Drawing of randomly displaced supercells: 2 s on 4 vCPUs (AMD EPYC).", "r²SCAN single point, 102 runs: from 7 s (36 atoms, 4 k-points) to 29 s (48 atoms, 2×2×2 k-mesh) on 4 vCPUs (AMD EPYC), summing to 34 min.", "r²SCAN single point, 20 runs: from 9 s (60 atoms, 6 k-points) to 20 s (60 atoms, 12 k-points) on 16 vCPUs (AMD EPYC), summing to 3.7 min.", "r²SCAN DFPT permittivity and Born charges with their ground state (12 atoms, 75 k-points, further k-points of its own for the field's response): 13 s on 16 vCPUs (AMD EPYC).", "phono3py, harmonic phonons, after a fit of force constants to given forces (12 atoms, 810 q-points): 42 s on 16 vCPUs (AMD EPYC).", "phono3py, phonon Boltzmann transport by relaxation times with three-phonon scattering, after a fit of force constants to given forces (12 atoms, 810 q-points): 3.1 min on 16 vCPUs (AMD EPYC).", "Together these used 4.3 vCPU-hours."]}}